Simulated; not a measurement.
{"formula": "Rb2Li2ThO4", "space_group": "C2/m", "property": "band gap", "method": {"name": "HSE06, without phonons or spin–orbit coupling, but for the values that name the coupling", "program": "dft", "known_error": "In our tests on crystals other than halides to which it gave 4 to 6 eV, HSE06 missed 14 measured band gaps by 0.4 eV on average, nearly always too narrow, and 28 edges of absorption by as much, either way."}, "notes": ["The change that spin–orbit coupling makes to the gap is from HSE06 made self-consistent with it.", "Coordinates of k are in the reciprocal axes of the conventional cell."], "structure": {"cell": {"a": 12.784, "b": 3.624, "c": 6.733, "beta": 111.45}, "sites": [["Rb", "4i", 0.1429, 0, 0.577], ["Li", "4i", 0.3153, 0, 0.0203], ["Th", "2a", 0, 0, 0], ["O", "4i", 0.1935, 0, 0.1246], ["O", "4i", 0.4797, 0, 0.2065]], "relaxed_in": "r²SCAN", "starting_structure": "a calculated one from the Alexandria database"}, "values": {"band_gap_eV": 5.12, "gap_type": "indirect", "valence_top_at": "zone-boundary point k = (0, 0, 0.5)", "conduction_bottom_at": "Γ", "least_direct_gap_eV": 5.22, "least_direct_gap_at": "Γ", "band_gap_with_spin_orbit_eV": 4.87, "least_direct_gap_with_spin_orbit_eV": 5.1}, "ground_state": {"method": "r²SCAN", "program": "dft", "energy_above_hull_meV_per_atom": 17, "band_gap_eV": 4.28, "band_gap_with_spin_orbit_eV": 4.07, "magnetic_order": "none"}, "run_times": {"this_property": ["HSE06 single point with band energies, 2 runs (9 atoms, 36 k-points): 7 s (bands at 2 k-points) and 11 s (bands at 5 k-points) on 16 vCPUs (Intel Xeon).", "HSE06+SOC single point with band energies (9 atoms, 36 k-points, bands at 2 k-points): 78 s on 16 vCPUs (Intel Xeon).", "Together these used 26 vCPU-minutes."]}}